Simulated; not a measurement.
{"formula": "TlCuSn2S4", "space_group": "Cmcm", "property": "electric field gradients and quadrupole couplings", "method": {"name": "r²SCAN", "program": "dft", "known_error": "In our tests on 74 crystals, 83 quadrupole couplings of various elements lay typically 10% from the measured ones, and within 25% four times in five, though small ones can be far off."}, "notes": ["The gradients are for atoms at rest. Vzz is the tensor's principal value of largest size. A coupling is the size of eQVzz/h, for the isotope's tabulated quadrupole moment Q (Stone, IAEA, INDC(NDS)-0833, 2021). A site's number counts its element's sites in the structure's order.", "Spin–orbit coupling is left out, which can move the gradients at and beside Tl and Sn. In our tests it moved some heavy elements' by next to nothing, and Bi's in Bi₂Se₃ by over half.", "We haven't compared a gradient at Tl with measurement, so the known error doesn't cover it.", "The remaining notes are on the crystal's structure and ground state.", "r²SCAN puts Cu's and Ag's filled d levels too high, so such a compound's gap is typically 0.6 to 1.1 eV too narrow, and can close."], "caution": "Some of these results are doubtful; see the notes after them.", "values": {"sites": {"Tl": {"Vzz_1e21_V_per_m2": 7.51, "asymmetry": 0.51}, "Cu": {"Vzz_1e21_V_per_m2": 3.1, "asymmetry": 0.6, "Vzz_axis": "along c", "isotope": "63Cu", "quadrupole_coupling_size_MHz": 16.5, "highest_NQR_line_MHz": 8.73}, "Sn": {"Vzz_1e21_V_per_m2": 3.21, "asymmetry": 0.46}, "S1": {"Vzz_1e21_V_per_m2": -13.4, "asymmetry": 0.5, "isotope": "33S", "quadrupole_coupling_size_MHz": 22.5, "highest_NQR_line_MHz": 11.7}, "S2": {"Vzz_1e21_V_per_m2": 8.36, "asymmetry": 0.35, "isotope": "33S", "quadrupole_coupling_size_MHz": 14.0, "highest_NQR_line_MHz": 7.16}, "S3": {"Vzz_1e21_V_per_m2": -2.88, "asymmetry": 0.68, "isotope": "33S", "quadrupole_coupling_size_MHz": 4.83, "highest_NQR_line_MHz": 2.6}}}, "structure": {"cell": {"a": 3.966, "b": 13.073, "c": 14.103}, "sites": [["Tl", "4c", 0, 0.0995, 0.25], ["Cu", "4c", 0, 0.8243, 0.25], ["Sn", "8f", 0, 0.3679, 0.0574], ["S", "4a", 0, 0, 0], ["S", "4c", 0, 0.4112, 0.25], ["S", "8f", 0, 0.2611, 0.6055]], "relaxed_in": "r²SCAN", "starting_structure": "a calculated one from the Alexandria database"}, "ground_state": {"method": "r²SCAN", "program": "dft", "energy_above_hull_meV_per_atom": 59, "magnetic_order": "none"}, "notes_on_the_results": {"notes": ["By Löwdin's projections, Cu's d orbitals hold 9.74 electrons, and dxy + dx²−y² − (dxz + dyz)/2 − dz² is +0.05, with z along the axis of Vzz. These counts move charge from anions to cations, so they compare only between sites with like neighbours, and to about 0.03 electron. A positive imbalance makes Vzz more positive, but uneven p orbitals, which aren't counted, often outweigh it.", "At Tl, Sn, S1, S2 and S3, a coarser mesh of k-points may change the gradient by up to a quarter, or by 0.04 × 10²¹ V/m² where it is small."]}, "run_times": {"this_property": ["r²SCAN single point with electric field gradients, 2 runs (16 atoms): 13 s (324 k-points) and 30 s (576 k-points) on 16 vCPUs.", "r²SCAN single point (16 atoms, 324 k-points): 15 s on 16 vCPUs (AMD EPYC).", "Together these used 15 vCPU-minutes."]}}